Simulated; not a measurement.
{"step": "CHCH2CCCH* → CH2CCCH* + CH*", "face": "Rh(211)", "about": "Part of a network of reactions for the thermal atomic layer deposition of Rh on itself. The slab was cut from the crystal at rev-vdW-DF2's lattice (a = 3.811 Å), and is 8.4 Å thick, with its lowest 50% of atoms held. It has (111) terraces three atoms wide, between (100) steps. In rev-vdW-DF2's tests of this slab with Cl, CO and an adatom, a finer k-mesh than the energies' moved an energy of adsorption by up to 0.02 eV (1.3%), a wider cell (where the site was the same) by 0.006 eV (0.4%), and more held layers by 0.03 eV (1.7%), where the percentages are of those energies' mean size. The clean slab has no moment in rev-vdW-DF2, but r²SCAN+rVV10 has a magnetic state that is 2 meV an atom lower, which isn't used.", "method": "Plane-wave PAW DFT in our DFT code. rev-vdW-DF2 made the structures and vibrations, from starts that learned potentials proposed, and r²SCAN+rVV10, optB88-vdW and RPBE are single points on those structures. optB88-vdW is close kin to rev-vdW-DF2, so their agreement shows little, and RPBE has no dispersion, so it binds large fragments too weakly. A star marks what is adsorbed. Each fragment is alone in its cell on a clean face, where a film that grows is crowded and rough. Energies are electronic, with no zero-point energy unless they say so. The slab is Rh72, with its lowest 36 atoms held, in a cell of 1.07 nm² by 25 Å, with a dipole correction. Its k-mesh is 2×2 shifted for structures and 3×3 for energies, which are extrapolated from a Gaussian smearing of 0.2 eV. Each energy had a search for lower electronic states. rev-vdW-DF2's also tested for a magnet, and the other methods have spin only where it found one. Wavenumbers are with the slab held still, so by the reduced mass the stretch of a bond to one of its atoms is too low, by up to about half where that atom is much the lighter. Reactants and products are each at their lowest found, and apart, from runs that aren't among those timed here. Atoms count as bonded within 1.22 times the sum of their covalent radii plus 0.1 Å, and hollows of different stacking aren't told apart.", "search": "The learned potential PET-MAD began 18 scans and 40 guesses with the bonds half made, and refined the lowest, which it also tried at 24 other places. Another learned potential climbed from 32 copies of the lowest tops. DFT tried 2 of the lowest paths, and a lower one may exist. Moves between sites and conformers are taken to be faster than the step. One calculator jumped between all these structures, which is the likely cause of any warning on its trajectory's energy.", "known_errors": ["Against 15 barriers of small molecules on Ru, Rh, Ir and NiAl, derived from measurements (three are those of functionals that match molecular beams, one of them RPBE), the mean absolute error was 0.41 eV (46% of the mean size) in rev-vdW-DF2, 0.50 (55%) in r²SCAN+rVV10, 0.35 (39%) in optB88-vdW and 0.16 (18%) in RPBE. On average rev-vdW-DF2 put the 7 from the gas 0.56 eV (77%) too low, the 5 splittings on the surface 0.29 eV (31%) too low and the 3 recombinations 0.28 eV (22%) too high. In rev-vdW-DF2, 29 differences between them of over 0.2 eV (0.87 on average) were 58% off, and 86% had the right sign. So rev-vdW-DF2 missed our pass mark (0.2 eV and 25%, with differences under 50% off and 85% right in sign). RPBE met it. Trends between faces are barely tested. No measured case had a halogen, a precursor or a large ligand, or was on Mo or a silicide.", "A random 162 steps were searched again on PET-MAD alone, about three times as hard and from another seed. In rev-vdW-DF2 its top was over 0.1 eV lower (about 14% of a typical barrier) in 24, and that much higher in 11. Only 10 of the lower ones were converged saddles that lead to the products, and those were at most 0.5 eV lower.", "As a test of the program alone, VASP made r²SCAN+rVV10 single points on the same structures for 1099 steps of smaller fragments without spin. Its barriers differed from our DFT code's by a mean 0.004 eV (0.6% of their mean size), and by at most 0.03."], "outcome": "The top is a saddle that was converged on DFT's forces, with a negative curvature along its mode. DFT relaxations from its two sides gave the structures before and after it. Those could stop at 0.05 eV/Å, so either may be a shelf and no true minimum.", "top_above_the_reactants_eV": {"rev-vdW-DF2": 0.72, "r²SCAN+rVV10": 0.7, "optB88-vdW": 0.81, "RPBE": 0.76, "range": "0.11 eV, 15% of their mean size (0.11 eV without RPBE)"}, "reaction_energy_eV": {"rev-vdW-DF2": -0.58, "r²SCAN+rVV10": -0.75, "optB88-vdW": -0.49, "RPBE": -0.48, "range": "0.27 eV, 47% of their mean size (0.26 eV without RPBE)", "signs": "agree"}, "rates": {"about": "By transition-state theory, at kT/h over the highest in free energy of the top and the two sides, with no tunnelling, diffusion or count of equivalent paths. Where two fragments meet, a constant is per site, and is to be multiplied by both coverages. The adsorbate's atoms vibrate harmonically on a rigid slab, with imaginary modes and those under 50 cm⁻¹ raised to that, which understates the entropy of what is loosely bound.", "°C": [200, 300, 400], "forward": {"rev-vdW-DF2_zero_point_change_to_the_top_eV": -0.07, "rev-vdW-DF2_prefactor_over_the_top_at_300_°C_per_s": "1.2e+13", "log10_rate_constant_per_s": {"rev-vdW-DF2": [6.1, 7.4, 8.3], "r²SCAN+rVV10": [6.4, 7.6, 8.5], "optB88-vdW": [5.2, 6.6, 7.6], "RPBE": [5.6, 7.0, 8.0], "range": [1.2, 1.0, 0.9], "range_without_RPBE": [1.2, 1.0, 0.9]}}, "backward": {"rev-vdW-DF2_zero_point_change_to_the_top_eV": 0.0, "rev-vdW-DF2_prefactor_over_the_top_at_300_°C_per_s": "4.3e+12", "log10_rate_constant_per_s": {"rev-vdW-DF2": [-1.2, 1.2, 2.9], "r²SCAN+rVV10": [-2.8, -0.1, 1.8], "optB88-vdW": [-1.2, 1.2, 2.9], "RPBE": [-0.6, 1.7, 3.4], "range": [2.2, 1.8, 1.6], "range_without_RPBE": [1.6, 1.3, 1.1]}}}, "in_rev-vdW-DF2": {"apart": {"CHCH2CCCH*": "C to 2 Rh (×4)", "CH*": "C to 4 Rh", "CH2CCCH*": "C to 2 Rh (×2); C to 3 Rh; C to 1 Rh"}, "along_the_path": {"before": {"eV_against_the_top_on_the_structures_mesh": -0.61, "parting_C5–C8_Å": 1.53, "bonded": "C to 2 Rh (×4)"}, "top": {"eV_against_the_top_on_the_structures_mesh": 0.0, "parting_C5–C8_Å": 1.93, "bonded": "C to 2 Rh (×2); C to 3 Rh (×2); C to 1 Rh"}, "after": {"eV_against_the_top_on_the_structures_mesh": -0.7, "parting_C5–C8_Å": 2.63, "bonded": "C to 2 Rh (×2); C to 3 Rh (×2); C to 1 Rh"}}, "at_the_top": {"bonds_to_the_slab_Å": {"C1–Rh(s)": [2.01, 2.06], "C3–Rh(s)": [2.12, 2.15], "C4–Rh(s)": [1.96, 2.23, 2.46], "C5–Rh(s)": [2.34], "C8–Rh(s)": [1.99, 2.04, 2.06]}, "own_bonds_Å": {"C1–H2": 1.1, "C1–C3": 1.42, "C3–C4": 1.41, "C4–C5": 1.47, "C5–H6": 1.1, "C5–H7": 1.1, "C8–H9": 1.11}, "bader_charge_e": -0.75, "bader_charges_e": {"C1": -0.22, "H2": 0.06, "C3": -0.18, "C4": -0.19, "C5": -0.04, "H6": 0.06, "H7": 0.07, "C8": -0.37, "H9": 0.07}, "work_function_eV": {"clean": 5.15, "with_it": 4.54}, "d_band_centre_of_the_bonded_atoms_when_clean_eV": -1.73, "largest_move_of_a_slab_atom_Å": 0.18, "wavenumbers_cm-1": "396i 213 229 298 319 374 389 392 427 502 529 615 640 697 703 819 938 1004 1034 1071 1108 1356 1386 2870 2949 2976 3010", "structure_Å": "C1 0.00 0.00 1.14; H2 0.00 -0.01 2.24; C3 0.88 0.83 0.39; C4 2.20 1.28 0.54; C5 3.31 1.01 1.48; H6 3.43 -0.03 1.80; H7 3.24 1.68 2.35; C8 4.98 1.88 1.07; H9 5.41 1.78 2.08; Rh(s) -1.70 0.01 0.07; Rh(s) 0.40 -1.71 0.07; Rh(s) 1.89 0.08 -1.32; Rh(s) -0.20 1.78 -1.20; Rh(s) 4.34 0.91 -0.61; Rh(s) 2.22 2.80 -0.69; Rh(s) 4.66 3.57 0.08; Rh(s) 6.78 1.75 0.06"}}, "run_times": ["a search for a fragment's poses with the learned potential PET-MAD (81 atoms): 853 s on 16 vCPUs (Intel Xeon).", "a search for a step's saddles with the learned potential PET-MAD (81 atoms): 1,374 s on 16 vCPUs (Intel Xeon).", "rev-vdW-DF2 search for a saddle and its ends in our DFT code, with the learned potential PET-MAD choosing the steps (81 atoms): 530 s on 16 vCPUs (AMD EPYC).", "rev-vdW-DF2 relaxation of a slab in our DFT code (72 atoms): 34 s on 16 vCPUs (AMD EPYC).", "rev-vdW-DF2 single point on a slab in our DFT code, with a search for lower electronic states, 3 runs (72 to 81 atoms): 25 to 660 s each on 16 vCPUs (AMD EPYC, Intel Xeon).", "r²SCAN+rVV10 single point on a slab in our DFT code, with a search for lower electronic states, 2 runs (72 to 81 atoms): 122 to 402 s each on 16 vCPUs (AMD EPYC, Intel Xeon).", "optB88-vdW single point on a slab in our DFT code, with a search for lower electronic states, 2 runs (72 to 81 atoms): 38 to 65 s each on 16 vCPUs (AMD EPYC).", "RPBE single point on a slab in our DFT code, with a search for lower electronic states, 2 runs (72 to 81 atoms): 29 to 49 s each on 16 vCPUs (AMD EPYC).", "searches for saddles and their ends with a learned potential, and not DFT (81 atoms): 7 s on one shared H100.", "rev-vdW-DF2 force constants of an adsorbate by finite differences in our DFT code, 2 runs (81 atoms): 429 to 567 s each on 16 vCPUs (AMD EPYC)."]}